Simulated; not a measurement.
{"property": "how strain changes a hop's barrier", "host": "monoclinic ZrO2", "formula": "ZrO2", "defect": "an interstitial Sb", "symbol": "Sb_i", "method": "Plane-wave PAW DFT, in a supercell of 144 sites with one k-point away from Γ, Gaussian smearing of 0.01 eV and no symmetry, at 0 K and without vibrations, dispersion or spin–orbit coupling. The starts are the lowest form and the highest saddle of the lowest path for long-range travel that a search with elastic bands had found in r²SCAN, without strain and with an older build. r²SCAN relaxed the atoms to 0.005 eV/Å without strain, and to 0.01 at each strain of the series. The saddle, to twice those forces, came from a minimum-mode search that tested its curvature and order once but not its ends, and was mostly followed by relaxations across that mode and our own Newton steps along it. HSE06 and PBEsol each moved the atoms again, without strain. Each method has its own lattice and elastic constants, and its cutoff's middle is 570 eV in r²SCAN, 510 eV in HSE06 and 510 eV in PBEsol. Each relaxed cell was searched for lower electronic states. A strained one starts from the unstrained structure and magnetic order, so another form may come lower under strain. Dipoles come from the stress less the perfect supercell's, averaged over the defect's own symmetry. Charged formation energies have Kumagai and Oba's correction, with r²SCAN's static permittivity and its slope in the strain. Their dipoles take the band edge's own slope, in place of the program's estimated offset. A barrier is a plain difference of energies.", "known_error": "This kind missed its check against measurements. The main methods missed five measured migration volumes, all small, by 93% of their mean size on average. Only one was in a host with a gap, germanium, where r²SCAN has the right sign but over twice the size. No saddle's anisotropy was checked. A migration volume can depend on the supercell's size, mostly in oxides and Ge. In r²SCAN a larger supercell changed 13 of 77 migration volumes by over 10% and 0.5 Å³, with a median of 19% among those. Ten of them were among the 32 in oxides, and two among the five in Ge.", "definitions": "Strain and stress are positive in tension. The conventional cell's a lies along x and its b in the plane of x and y, and tensors are listed as xx, yy, zz, yz, xz and xy. The elastic dipole is minus the formation energy's slope in the strain, with the atoms' chemical potentials fixed. The relaxation volume is that energy's slope in the pressure, where 1 Å³ is 6.24 meV/GPa. It's the crystal's change of volume at a fixed number of sites. An atom's listed neighbours are only its nearest, and may leave out bonds that are over about a tenth longer. A charged defect's values depend on where its electrons go, and have the Fermi level tied to the valence band's top unless they name the conduction band. Where a strain splits either edge, dipoles and slopes take its mean. The barrier is the saddle's energy over the lowest form's, which needn't lie beside it, and leaves out the defect's formation. The migration dipole is the saddle's less the mean over the lowest form's orientations, and a positive migration volume means that pressure raises the barrier. Under biaxial strain the crystal is a film on the named plane with a free face, and under uniaxial stress a bar along the named direction with free sides, both by linear elasticity.", "notes": ["Another saddle on the path lay within 0.15 eV of this one, and could become the highest under strain.", "Another form lay within 0.15 eV of the lowest, and could fall below it under strain.", "This charge needn't be the stable one at a given Fermi level.", "Without strain, one such path runs only within one plane, or any equivalent one, and the search found none as low that spreads further.", "In r²SCAN a first series tipped the lowest form into a form that is 0.01 eV lower even without strain, and all its values are for that form.", "In r²SCAN an atom of the lowest form moved 0.8 Å from the structure that the search had found.", "At a biaxial strain of -2% in r²SCAN, the lowest form may have changed its form, as an atom moved 0.75 Å and its energy is 45 meV lower than the stresses account for.", "At a biaxial strain of +2% in r²SCAN, the lowest form may have changed its form, as an atom moved 0.75 Å and its energy is 294 meV lower than the stresses account for.", "At a volume change of -1.5% in r²SCAN, the saddle may have changed its form, as an atom moved 0.47 Å."], "host_crystal": {"space_group": "P2_1/c", "a_b_c_Å": {"r²SCAN": [5.153, 5.225, 5.33], "HSE06": [5.15, 5.197, 5.323], "PBEsol": [5.128, 5.211, 5.296]}, "β_in_r²SCAN_degrees": 99.4, "volume_per_atom_Å3": {"r²SCAN": 11.8, "HSE06": 11.71, "PBEsol": 11.63}, "bulk_modulus_GPa": {"r²SCAN": 176, "HSE06": 203, "PBEsol": 170}, "elastic_constants_in_r²SCAN_GPa": {"C11": 320, "C12": 175, "C13": 88, "C15": 48, "C22": 399, "C23": 166, "C25": -6, "C33": 248, "C35": 9, "C44": 86, "C46": -10, "C55": 89, "C66": 130}, "band_gap_eV": {"r²SCAN": 4.15, "HSE06": 5.3, "PBEsol": 3.59}, "gap_under_pressure_meV_per_GPa": {"r²SCAN": 0.8, "HSE06": -3.6, "PBEsol": 6.0}}, "lowest_form": {"charge": -1, "net_spin_μB": 0, "structure_in_r²SCAN": {"point_group_within_0.1_Å": "1", "in_words": "One Sb lies between the sites, with 2 O at 2.20 to 2.27 Å, 2 Zr at 2.62 to 2.68 Å and 1 Zr at 2.84 Å. One O lies between the sites, with 3 Zr at 2.10 to 2.23 Å and 1 O at 2.39 Å. A site of O, which in the perfect crystal has 3 neighbours at a mean 2.09 Å, is empty, with 2 Zr at 2.02 to 2.13 Å and 1 Zr at 2.49 Å from its middle. The host's other largest moves are O by 0.76 Å, Zr by 0.52 Å, O by 0.47 Å and O by 0.36 Å.", "nearest_atoms_Å": ["Sb 0.15 0.98 -1.18", "O -0.17 -1.08 1.06", "Zr 0.66 0.63 1.96", "Zr 1.20 -1.57 -0.50", "O -0.59 3.01 -0.72", "Zr -1.85 -1.73 2.37", "O 0.47 -0.86 -2.45", "O -0.67 -0.27 3.25", "Zr -2.22 1.16 -0.11", "Zr 1.73 0.85 -3.35", "O 0.09 2.15 -3.80", "O -0.97 -0.07 5.67"]}, "Bader_charges_and_volumes_in_r²SCAN": "Sb -0.04 e and 21.3 Å³; O -1.32 e and 12.3 Å³; the perfect host's O -1.34 e and 12.7 Å³; the perfect host's Zr +2.69 e and 10.0 Å³", "elastic_dipole_eV": {"r²SCAN": [29.9, 23.9, 27.7, -1.5, -0.1, 1.6], "HSE06": [28.4, 25.0, 23.9, -1.1, -0.5, 1.9], "PBEsol": [28.6, 22.6, 27.9, -1.3, -0.5, 0.8]}, "relaxation_volume_Å3": {"r²SCAN": 26.1, "HSE06": 20.5, "PBEsol": 26.6}, "relaxation_volume_with_the_Fermi_level_at_the_conduction_band_Å3": {"r²SCAN": 26.0, "HSE06": 21.1, "PBEsol": 25.6}}, "saddle": {"charge": -1, "net_spin_μB": 0, "structure_in_r²SCAN": {"point_group_within_0.1_Å": "1", "in_words": "One Sb lies between the sites, with 1 O at 2.05 Å and 3 Zr at 2.64 to 2.83 Å. One O has 2 Zr at 2.05 to 2.08 Å and 1 Sb at 2.05 Å, and lies 0.85 Å from a site of O, which in the perfect crystal has 4 neighbours at a mean 2.21 Å. One Zr lies between the sites, with 5 O at 2.02 to 2.20 Å, 1 O at 2.38 Å and 1 Sb at 2.71 Å. A site of Zr, which in the perfect crystal has 7 neighbours at a mean 2.16 Å, is empty, with 4 O at 2.15 to 2.39 Å, 1 O at 2.60 Å and 1 O at 2.92 Å from its middle. A site of O, which in the perfect crystal has 3 neighbours at a mean 2.09 Å, is empty, with 1 Zr at 1.96 Å and 1 Zr at 2.32 Å from its middle. In all, the count of empty sites is 2, and that of guests and atoms off their own sites 4. The host's other largest moves are O by 0.66 Å, Zr by 0.40 Å, O by 0.35 Å and O by 0.31 Å.", "nearest_atoms_Å": ["O -2.34 0.76 0.12", "Sb -0.34 0.41 -0.16", "Zr 0.92 -0.82 -2.22", "O 0.86 -0.02 2.23", "Zr 2.43 -0.87 1.43", "O -0.63 -2.11 -2.44", "O 1.96 -1.49 -0.63", "O 1.43 1.09 -1.78", "Zr -2.21 2.12 -1.40", "Zr -2.62 -0.91 1.31", "O 2.12 -2.33 -3.16", "O 1.63 0.04 -4.12", "Zr -0.36 1.84 2.06", "O -0.95 0.51 -2.86", "O 0.19 1.40 4.11", "O -4.55 -0.01 1.11", "O -1.27 -2.28 0.38"]}, "Bader_charges_and_volumes_in_r²SCAN": "Sb +0.14 e and 22.7 Å³; O -1.26 e and 11.4 Å³; Zr +2.43 e and 10.1 Å³", "elastic_dipole_eV": {"r²SCAN": [36.7, 41.6, 29.4, 0.9, 7.8, 1.0], "HSE06": [39.7, 44.4, 32.5, 1.8, 6.6, 0.7], "PBEsol": [33.7, 37.2, 28.1, 0.4, 7.0, 0.6]}, "relaxation_volume_Å3": {"r²SCAN": 27.9, "HSE06": 28.2, "PBEsol": 26.9}, "relaxation_volume_with_the_Fermi_level_at_the_conduction_band_Å3": {"r²SCAN": 27.7, "HSE06": 28.7, "PBEsol": 25.9}}, "hop": {"largest_moves_between_its_ends": "O by (0.9, 0.7, -1.0) Å and Sb by (-0.6, -0.7, 0.3) Å", "barrier_eV": {"r²SCAN": 1.67, "HSE06": 1.77, "PBEsol": 1.6}, "migration_dipole_eV": {"r²SCAN": [6.8, 17.7, 1.7, 0.9, 7.9, 1.0], "HSE06": [11.3, 19.4, 8.5, 1.8, 7.1, 0.7], "PBEsol": [5.1, 14.6, 0.2, 0.4, 7.5, 0.6]}, "migration_volume_Å3": {"r²SCAN": 1.7, "HSE06": 7.6, "PBEsol": 0.3}, "slopes_of_the_barrier": {"meV_per_%_of_biaxial_strain": {"(0 0 1)": {"r²SCAN": -199, "HSE06": -195, "PBEsol": -169}}, "meV_per_%_of_strain_under_uniaxial_stress": {"[1 0 0]": {"r²SCAN": 53, "HSE06": 12, "PBEsol": 52}}}, "classical_rates_with_an_assumed_prefactor_of_1e13_per_s": {"at_400_°C": {"log10_of_hops_per_s": {"r²SCAN": 0.5, "HSE06": -0.2, "PBEsol": 1.0}, "factor_at_1_GPa_of_pressure": {"r²SCAN": 0.83, "HSE06": 0.44, "PBEsol": 0.97}, "range_of_the_methods_in_decades": 1.2}}}, "agreement_of_the_methods": "Each of the defect's volumes and slopes has 3 methods. Of the 7 that aren't close to zero, they agree on every sign, and their range is a median 19% of the largest size.", "series_in_r²SCAN": {"hydrostatic_pressure": {"volume_change_%": [-1.5, 0.0, 1.5], "pressure_GPa": [2.44, 0.0, -2.84], "lowest_form": {"mean_distance_from_Sb_to_its_2_nearest_O_Å": [2.248, 2.235, 2.225]}, "saddle": {"mean_distance_from_Sb_to_its_1_nearest_O_Å": [2.056, 2.047, 2.078]}, "barrier_eV": [1.649, 1.674, 1.584]}, "biaxial_strain_on_(0 0 1)": {"strain_%": [-2.0, -1.0, 0.0, 1.0, 2.0], "stress_GPa": [-7.99, -4.03, 0.0, 3.92, 7.67], "volume_change_per_unit_strain": 0.99, "lowest_form": {"mean_distance_from_Sb_to_its_2_nearest_O_Å": [2.178, 2.217, 2.235, 2.247, 2.519]}, "saddle": {"mean_distance_from_Sb_to_its_1_nearest_O_Å": [2.058, 2.05, 2.047, 2.04, 2.034]}, "barrier_eV": [2.297, 1.902, 1.674, 1.493, 1.71]}, "uniaxial_stress_along_[1 0 0]": {"strain_%": [-1.0, 0.0, 1.0], "stress_GPa": [-2.08, 0.0, 2.22], "volume_change_per_unit_strain": 0.52, "lowest_form": {"mean_distance_from_Sb_to_its_2_nearest_O_Å": [2.247, 2.235, 2.224]}, "saddle": {"mean_distance_from_Sb_to_its_1_nearest_O_Å": [2.039, 2.047, 2.067]}, "barrier_eV": [1.609, 1.674, 1.711]}}, "run_times": ["r²SCAN relaxation and search for lower states of the perfect supercell, in the DFT code (144 atoms): 147 s on 8 vCPUs (AMD EPYC).", "r²SCAN relaxation and search for lower states, in the DFT code, 3 runs (145 atoms): 319 to 657 s each on 8 vCPUs (AMD EPYC 9755, Intel Xeon).", "r²SCAN relaxations and searches for lower states under strain of the perfect supercell, in the DFT code, 3 runs (144 atoms): 333 to 593 s each on 8 vCPUs (AMD EPYC).", "r²SCAN relaxations and searches for lower states under strain, in the DFT code, 2 runs (145 atoms): 1,795 to 4,304 s each on 8 vCPUs (Intel Xeon).", "r²SCAN saddle search and search for lower states, in the DFT code (145 atoms): 1,826 s on 8 vCPUs (AMD EPYC 9755).", "r²SCAN saddle searches and searches for lower states under strain, in the DFT code (145 atoms): 7,719 s on 8 vCPUs (AMD EPYC 9755).", "HSE06 relaxation and search for lower states of the perfect supercell, in the DFT code (144 atoms): 37 s on one H200.", "HSE06 relaxation and search for lower states, in the DFT code (145 atoms): 35 s on one H100.", "HSE06 saddle search and search for lower states, in the DFT code (145 atoms): 50 s on one H100.", "PBEsol relaxation and search for lower states of the perfect supercell, in the DFT code (144 atoms): 89 s on 8 vCPUs (AMD EPYC).", "PBEsol relaxation and search for lower states, in the DFT code (145 atoms): 141 s on 8 vCPUs (AMD EPYC 9755).", "PBEsol saddle search and search for lower states, in the DFT code (145 atoms): 280 s on 8 vCPUs (AMD EPYC 9755)."]}